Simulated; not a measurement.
{"material": "amorphous SiO₂/largely crystalline HfO₂ with an oxide layer of 50% Lu and 50% Y", "family": "dipole layers between amorphous silica and largely crystalline hafnia", "design": {"dopant": "Lu", "codopant": "Y", "share": 50}, "added_cations_1e14_per_cm2": {"Lu": 3.63, "Y": 3.63}, "method": "Learned potentials made this structure. NEP89 quenched the two films, and PET-MAD relaxed them, and then, with every mass set to 25 u, melted the middle of the stack at 5000 K, held it at 3200 K for 4.5 ps, cooled it to 1400 K in 9 ps and then to 100 K, and relaxed it. r²SCAN at 500 eV (PAW, Γ point, dipole correction) then relaxed it for up to 12 steps, towards 0.12 eV/Å. Atoms tagged 0 stayed where the potentials put them, and those tagged 2 moved as one body. The undoped stacks' and crystalline oxides' values were calculated beforehand in the DFT code, with the same PAW files. A threshold shift is the vacuum step of a blank, which is the same stack with a layer of HfO₂, less this stack's.", "check_against_measurements": "This method missed its check: for six elements, differences between mean shifts were 0.32 V off, where 0.25 was allowed and predicting no change gives 0.44. That supports a large change's direction, and not its size. The other quantities are unchecked. No measured shift was compared for Lu. Measured with Y alone, in other stacks: −0.14 V for 0.1 nm of its oxide, and −0.22 V for 0.7 nm (Zheng et al., IEEE Transactions on Electron Devices, 2022).", "limits": "There is no silicon channel, gate metal or fixed charge, and the layer was put at the interface by hand. The potentials have no explicit long-range electrostatics. PET-MAD's energies favour large dipoles more than r²SCAN's do, so it probably exaggerates differences between layers. The slab's free faces can set its gap. The melt's height is fixed by an assumed volume for each oxide, which the added thickness mostly repeats.", "note": "This is one small glass. Its step scatters from glass to glass by 0.6 to 1.2 V, depending on the layer, so only the mean of many is a prediction. A state's shares are as the DFT code divides it among the atoms, and another division would give other shares.", "zero_of_the_shifts": "The blank only adds HfO₂ to HfO₂, which should shift nothing, yet its vacuum step lies 0.26 ± 0.05 V from that of the stack with no layer, for an unknown cause. So the zero of these shifts is unsure by about that much, and those from the blank were mostly more negative than the measured ones.", "threshold_shift_of_all_cells_V": {"mean": -0.373, "standard_error": 0.077, "cells": 128, "mean_from_the_stack_with_no_layer": -0.108}, "r2SCAN": {"vacuum_step_hafnia_less_silica_eV": -1.873, "slab_gap_eV": 3.631, "highest_filled_state_shares": {"O": 0.94, "Si": 0.01, "Hf": 0.0, "Y": 0.03, "Lu": 0.02}, "lowest_empty_state_shares": {"O": 0.4, "Si": 0.0, "Hf": 0.6, "Y": 0.0, "Lu": 0.0}, "threshold_shift_V": 0.508, "largest_force_left_eV_per_angstrom": 0.089, "dopants": {"Lu": {"effective_coordination_number": 5.21, "oxygen_bond_angstrom": 2.23, "share_of_its_oxygens_on_Si": 0.26, "share_of_its_oxygens_on_Hf": 0.74}, "Y": {"effective_coordination_number": 4.67, "oxygen_bond_angstrom": 2.219, "share_of_its_oxygens_on_Si": 0.44, "share_of_its_oxygens_on_Hf": 0.61}}, "Si_O_Si_bridges": 42, "oxygens_on_one_Si": 12, "O_O_bonds": 0}, "structure_from_the_learned_potentials": {"cell_angstrom": [10.5, 10.5, 29.0], "elements": "O O O O O Si Si O Si Si Si Si O O O O O O Si O O O Si O Si Si O Si Si O O O O O O Si O O O O Si O O O O Si Si Si O O O Si Si Si O O O O O O O Si O O O Si O O Si Si O O Hf O O O Hf Hf O O O O Hf O O Hf O O Hf O Hf O O O Hf O O O O O Hf Hf O O O O O O O Hf O O O O O O O Hf Hf Hf Hf O O O O O Hf O O Hf Hf O O Hf Hf O O Hf Hf O Hf Hf O O O O O O O O Y Y O O O Lu O O Lu Lu Lu Y O Y", "tags": "00011101110100101100001110110011101000110001010010101100001001111000111112211211212111211122221112222112222221121112112221112222221211211211122111111111111111111111", "positions_angstrom": [[0.65, 7.372, 8.547], [7.923, 1.244, 8.776], [8.606, 9.774, 5.763], [0.889, 5.088, 9.917], [5.516, 1.166, 17.817], [7.988, 6.447, 9.889], [7.054, 9.508, 6.206], [6.756, 5.934, 10.871], [8.243, 2.806, 9.125], [6.765, 4.366, 11.436], [3.577, 5.791, 7.138], [5.388, 10.262, 16.818], [9.646, 9.429, 8.071], [1.666, 3.479, 5.211], [8.896, 7.809, 10.072], [0.365, 2.667, 7.309], [3.05, 4.47, 11.045], [4.208, 6.184, 12.721], [6.63, 6.561, 6.941], [2.725, 1.775, 6.833], [2.504, 6.864, 6.539], [7.392, 6.573, 8.386], [0.153, 2.119, 12.484], [1.129, 1.328, 11.396], [7.261, 3.488, 14.248], [6.426, 0.661, 8.513], [5.64, 0.216, 9.902], [10.21, 4.222, 10.512], [10.016, 9.482, 6.503], [9.395, 3.806, 5.438], [9.739, 2.895, 9.699], [8.98, 5.237, 10.259], [4.644, 0.1, 15.456], [0.58, 0.2, 6.32], [5.073, 0.583, 12.376], [1.262, 1.297, 7.322], [8.175, 3.65, 7.751], [7.003, 2.709, 5.512], [4.252, 9.636, 17.86], [7.142, 3.306, 10.233], [0.353, 3.848, 6.162], [1.536, 0.612, 8.751], [5.041, 6.431, 7.23], [3.064, 10.372, 10.613], [3.737, 4.37, 6.392], [3.92, 4.617, 12.386], [5.783, 1.675, 5.821], [3.136, 2.977, 5.827], [7.639, 4.172, 12.784], [4.432, 2.27, 5.094], [0.484, 3.513, 16.88], [7.929, 3.869, 6.165], [2.396, 5.577, 10.081], [1.513, 0.202, 10.321], [6.676, 9.743, 7.779], [6.801, 7.912, 6.036], [5.627, 1.62, 7.456], [6.175, 0.134, 5.38], [5.772, 3.94, 14.818], [0.434, 5.36, 6.779], [0.163, 8.031, 6.086], [10.185, 8.489, 9.292], [0.513, 9.394, 10.357], [5.305, 3.872, 11.965], [4.634, 8.619, 11.561], [0.928, 6.899, 6.992], [2.892, 5.455, 8.57], [7.207, 5.324, 6.054], [4.578, 10.206, 11.108], [3.471, 7.55, 12.1], [2.676, 7.022, 10.748], [3.259, 3.762, 13.591], [10.251, 2.439, 18.419], [1.556, 0.144, 21.893], [10.3, 8.25, 23.903], [6.86, 6.492, 20.069], [7.021, 7.593, 18.115], [3.303, 1.561, 22.376], [10.101, 7.421, 16.411], [10.327, 1.3, 20.216], [6.804, 0.191, 23.848], [1.48, 9.121, 18.17], [10.301, 6.81, 22.38], [1.492, 1.248, 18.133], [5.449, 3.928, 17.979], [8.593, 5.087, 19.834], [5.052, 7.924, 22.089], [8.792, 6.349, 18.314], [1.546, 10.462, 19.78], [6.64, 9.284, 16.79], [5.052, 9.397, 23.478], [8.563, 5.396, 21.894], [3.302, 0.192, 23.849], [8.549, 7.922, 22.092], [1.725, 3.653, 15.128], [3.37, 1.271, 20.136], [8.401, 3.874, 15.27], [6.798, 8.25, 23.906], [5.052, 2.675, 22.086], [6.804, 5.44, 23.848], [5.052, 4.147, 23.477], [1.642, 5.219, 19.862], [10.287, 9.27, 20.035], [10.305, 5.441, 23.853], [3.302, 5.442, 23.851], [3.303, 8.252, 23.904], [8.563, 0.144, 21.894], [1.555, 5.394, 21.894], [10.304, 0.19, 23.851], [10.37, 7.768, 18.564], [0.011, 3.985, 19.731], [8.553, 2.673, 22.091], [3.344, 6.516, 20.254], [3.214, 4.431, 16.428], [0.697, 9.599, 15.316], [1.552, 7.922, 22.093], [6.97, 6.468, 16.513], [3.174, 7.812, 18.38], [3.301, 6.812, 22.378], [6.8, 6.811, 22.38], [1.553, 9.397, 23.479], [1.546, 6.483, 18.322], [6.804, 3.968, 20.112], [3.256, 4.086, 19.529], [5.057, 0.148, 21.893], [10.304, 3.0, 23.9], [8.553, 9.396, 23.478], [6.801, 3.001, 23.902], [1.555, 2.673, 22.089], [1.555, 4.146, 23.478], [8.478, 10.281, 19.739], [3.305, 3.0, 23.903], [8.707, 8.916, 18.143], [5.076, 5.22, 19.736], [6.802, 1.563, 22.378], [10.318, 6.514, 20.291], [0.761, 5.406, 14.953], [8.556, 4.146, 23.478], [4.91, 10.406, 19.804], [6.772, 1.276, 20.22], [6.916, 2.576, 18.636], [10.304, 1.559, 22.377], [5.054, 5.397, 21.892], [2.973, 7.927, 16.356], [8.09, 9.371, 13.998], [6.892, 1.889, 14.074], [0.045, 3.699, 11.98], [0.833, 2.277, 13.936], [9.247, 1.376, 12.425], [2.468, 8.055, 13.224], [7.485, 0.308, 12.695], [3.429, 2.721, 17.78], [8.564, 1.187, 18.224], [8.526, 3.732, 18.196], [2.868, 1.898, 15.784], [5.166, 5.335, 16.274], [3.276, 9.18, 20.036], [6.629, 9.263, 19.626], [1.433, 7.499, 15.001], [2.335, 10.293, 16.313], [9.509, 5.231, 16.341], [9.051, 9.321, 15.789], [4.961, 6.69, 18.232], [4.609, 1.931, 14.121]]}, "structure_after_r2SCAN": {"cell_angstrom": [10.5, 10.5, 29.0], "elements": "O O O O O Si Si O Si Si Si Si O O O O O O Si O O O Si O Si Si O Si Si O O O O O O Si O O O O Si O O O O Si Si Si O O O Si Si Si O O O O O O O Si O O O Si O O Si Si O O Hf O O O Hf Hf O O O O Hf O O Hf O O Hf O Hf O O O Hf O O O O O Hf Hf O O O O O O O Hf O O O O O O O Hf Hf Hf Hf O O O O O Hf O O Hf Hf O O Hf Hf O O Hf Hf O Hf Hf O O O O O O O O Y Y O O O Lu O O Lu Lu Lu Y O Y", "tags": "00011101110100101100001110110011101000110001010010101100001001111000111112211211212111211122221112222112222221121112112221112222221211211211122111111111111111111111", "positions_angstrom": [[0.65, 7.372, 8.547], [7.923, 1.244, 8.776], [8.606, 9.774, 5.763], [0.915, 5.136, 9.976], [5.914, 1.235, 17.556], [8.016, 6.469, 9.871], [7.054, 9.508, 6.206], [6.794, 5.965, 10.86], [8.275, 2.799, 9.106], [6.869, 4.394, 11.383], [3.577, 5.791, 7.138], [5.737, 10.322, 16.595], [9.646, 9.429, 8.071], [1.666, 3.479, 5.211], [8.918, 7.826, 10.071], [0.365, 2.667, 7.309], [3.151, 4.492, 10.989], [4.336, 6.228, 12.631], [6.63, 6.561, 6.941], [2.725, 1.775, 6.833], [2.504, 6.864, 6.539], [7.392, 6.573, 8.386], [0.252, 2.149, 12.475], [1.191, 1.361, 11.364], [7.47, 3.502, 14.144], [6.426, 0.661, 8.513], [5.646, 0.254, 9.876], [10.233, 4.239, 10.515], [10.016, 9.482, 6.503], [9.395, 3.806, 5.438], [9.766, 2.91, 9.699], [9.001, 5.249, 10.237], [4.936, 0.144, 15.262], [0.58, 0.2, 6.32], [5.16, 0.584, 12.332], [1.262, 1.297, 7.322], [8.175, 3.65, 7.751], [7.003, 2.709, 5.512], [4.619, 9.713, 17.66], [7.176, 3.315, 10.196], [0.353, 3.848, 6.162], [1.536, 0.612, 8.751], [5.041, 6.431, 7.23], [3.098, 10.354, 10.622], [3.737, 4.37, 6.392], [4.053, 4.665, 12.296], [5.783, 1.675, 5.821], [3.136, 2.977, 5.827], [7.8, 4.206, 12.688], [4.432, 2.27, 5.094], [0.75, 3.633, 16.712], [7.929, 3.869, 6.165], [2.431, 5.598, 10.073], [1.551, 0.202, 10.316], [6.676, 9.743, 7.779], [6.801, 7.912, 6.036], [5.627, 1.62, 7.456], [6.175, 0.134, 5.38], [6.004, 4.017, 14.703], [0.434, 5.36, 6.779], [0.163, 8.031, 6.086], [10.207, 8.502, 9.289], [0.54, 9.399, 10.359], [5.422, 3.881, 11.933], [4.784, 8.623, 11.436], [0.928, 6.899, 6.992], [2.892, 5.455, 8.57], [7.207, 5.324, 6.054], [4.63, 10.222, 11.074], [3.616, 7.59, 11.987], [2.76, 7.051, 10.689], [3.42, 3.825, 13.508], [10.606, 2.528, 18.223], [1.959, 0.225, 21.659], [10.703, 8.33, 23.669], [7.25, 6.573, 19.843], [7.402, 7.649, 17.878], [3.706, 1.642, 22.143], [10.414, 7.531, 16.214], [10.716, 1.388, 20.004], [7.207, 0.272, 23.614], [1.882, 9.205, 17.948], [10.704, 6.89, 22.146], [1.854, 1.344, 17.921], [5.795, 4.027, 17.769], [8.971, 5.167, 19.618], [5.454, 8.005, 21.856], [9.176, 6.438, 18.115], [1.934, 10.548, 19.552], [6.981, 9.329, 16.563], [5.455, 9.478, 23.244], [8.966, 5.476, 21.66], [3.705, 0.272, 23.616], [8.952, 8.002, 21.858], [1.936, 3.728, 15.008], [3.776, 1.366, 19.891], [8.648, 3.836, 15.141], [7.201, 8.331, 23.672], [5.455, 2.756, 21.852], [7.207, 5.521, 23.615], [5.456, 4.228, 23.243], [2.017, 5.309, 19.633], [10.673, 9.368, 19.792], [10.708, 5.521, 23.619], [3.706, 5.523, 23.617], [3.706, 8.332, 23.67], [8.966, 0.225, 21.66], [1.958, 5.475, 21.66], [10.708, 0.27, 23.617], [10.75, 7.863, 18.338], [0.39, 4.075, 19.53], [8.956, 2.754, 21.857], [3.731, 6.605, 20.022], [3.485, 4.522, 16.294], [1.063, 9.674, 15.158], [1.955, 8.003, 21.859], [7.373, 6.454, 16.31], [3.558, 7.886, 18.174], [3.704, 6.893, 22.145], [7.203, 6.892, 22.146], [1.956, 9.478, 23.245], [1.92, 6.58, 18.105], [7.168, 4.046, 19.896], [3.634, 4.178, 19.334], [5.46, 0.229, 21.659], [10.707, 3.081, 23.667], [8.956, 9.476, 23.245], [7.204, 3.082, 23.668], [1.958, 2.753, 21.856], [1.958, 4.227, 23.244], [8.848, 10.371, 19.501], [3.708, 3.081, 23.669], [9.067, 9.004, 17.932], [5.457, 5.293, 19.513], [7.205, 1.644, 22.144], [10.711, 6.612, 20.066], [0.995, 5.476, 14.768], [8.959, 4.227, 23.244], [5.296, 10.476, 19.579], [7.167, 1.366, 19.981], [7.277, 2.674, 18.394], [10.707, 1.64, 22.143], [5.457, 5.478, 21.658], [3.402, 7.903, 16.155], [8.354, 9.389, 13.876], [7.058, 1.917, 13.981], [0.092, 3.721, 11.98], [0.985, 2.316, 13.902], [9.347, 1.401, 12.437], [2.659, 8.176, 13.098], [7.616, 0.288, 12.626], [3.805, 2.804, 17.598], [8.944, 1.269, 17.985], [8.885, 3.824, 18.008], [3.173, 1.991, 15.616], [5.394, 5.503, 16.06], [3.66, 9.268, 19.837], [7.01, 9.345, 19.41], [1.739, 7.544, 14.887], [2.692, 10.4, 16.122], [9.695, 5.338, 16.12], [9.416, 9.457, 15.598], [5.36, 6.786, 18.021], [4.808, 2.026, 13.981]]}, "run_times": ["melt and quench of 2 cells with the learned potential PET-MAD, 64 runs (164 atoms): 2,047 to 5,212 s each on 4 vCPUs (AMD EPYC, Intel Xeon).", "r²SCAN relaxation, 128 runs (164 atoms): 135 to 1,045 s each on 16 vCPUs (AMD EPYC, Intel Xeon).", "HSE06 single point, 4 runs (164 atoms): 810 to 1,024 s each on 16 vCPUs (Intel Xeon)."]}